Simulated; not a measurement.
{"formula": "VWMoRu", "space_group": "F-43m", "property": "Bader charges", "method": {"name": "r²SCAN, with Bader's analysis of the density", "program": "our DFT code", "known_error": "In our tests on over 100 crystals, our DFT code's and VASP's mean charges of an element differed by 0.01 e in the median, and by about 0.3 e at most, in perchlorates, where our DFT code's match a calculation with all the electrons."}, "notes": ["A Bader charge is not an oxidation state: in a salt it's usually smaller, and in an alloy it also counts how the atoms share the space.", "Our own script averages the atoms' charges, and gives any maximum of the density on a bond between two like atoms of a non-metal or metalloid to those atoms.", "Electrons between the atoms, as in an electride, count as an atom's unless the density has a maximum there.", "The values leave out spin–orbit coupling."], "caution": "The crystal's structure or ground state is in some doubt; see the notes after the results.", "values": {"mean_charges_e": {"V": 1.03, "W": 0.2, "Mo": -0.15, "Ru": -1.08}, "mean_basin_volumes_Å3": {"V": 9.8, "W": 15.7, "Mo": 15.6, "Ru": 17.4}}, "structure": {"cell": {"a": 6.161}, "sites": [["V", "4a", 0, 0, 0], ["W", "4b", 0.5, 0.5, 0.5], ["Mo", "4c", 0.25, 0.25, 0.25], ["Ru", "4d", 0.75, 0.75, 0.75]], "relaxed_in": "r²SCAN", "starting_structure": "a calculated one from the Alexandria database"}, "ground_state": {"method": "r²SCAN", "program": "our DFT code", "energy_above_hull_meV_per_atom": 90, "magnetic_order": "ferromagnetic"}, "notes_on_the_results": {"notes": ["The remaining notes are on the crystal's structure and ground state.", "DFT often gives a metal weak moments that the real one lacks, so this one's may not be real."]}, "run_times": {"this_property": ["Our DFT code, r²SCAN single point with Bader charges (4 atoms, 15×15×15 k-mesh, spin-polarised): 1.7 min on 4 vCPUs (Intel Xeon)."]}}